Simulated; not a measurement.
{"formula": "CaAu2In3", "space_group": "Pmc2_1", "property": "plasma frequency and Fermi velocity", "method": {"name": "r²SCAN", "program": "The DFT code and BoltzTraP2 26.3.1", "known_error": "In our tests on 28 metals, its plasma frequencies missed the measured ones by 13% in the median and were mostly too high, most of all in the magnets Fe and FeSn, at 1.7 and 2.6 times the measured."}, "notes": ["BoltzTraP2 interpolated the bands from 2232 irreducible k-points. The sums over the Fermi surface are at 300 K, without spin–orbit coupling. The plasma frequency is Drude's, unscreened. All electrons are taken to have one mean free path λ, which isn't calculated. Correlations that make electrons heavier are left out."], "values": {"plasma_frequency_eV": 4.32, "rms_fermi_velocity_1e5_m_per_s": 7.46, "resistivity_times_mean_free_path_1e-16_ohm_m2": 20.9, "lowest_plasma_frequency_eV": 2.97, "highest_plasma_frequency_eV": 5.26, "resistivity_times_mean_free_path_along_best_axis_1e-16_ohm_m2": 14.7, "resistivity_times_mean_free_path_along_worst_axis_1e-16_ohm_m2": 41.1}, "structure": {"cell": {"a": 4.345, "b": 8.368, "c": 7.605}, "sites": [["Ca", "2a", 0, 0.0855, 0], ["Au", "2a", 0, 0.388, 0.2296], ["Au", "2b", 0.5, 0.1228, 0.7113], ["In", "2a", 0, 0.3098, 0.6004], ["In", "2b", 0.5, 0.1922, 0.3307], ["In", "2b", 0.5, 0.4102, 0.9403]], "relaxed_in": "r²SCAN", "starting_structure": "a calculated one from the Alexandria database"}, "ground_state": {"method": "r²SCAN", "program": "dft", "energy_above_hull_meV_per_atom": 32, "magnetic_order": "none"}, "notes_on_the_results": {"notes": ["The plasma frequency is 5.26 eV along a, 4.42 along c and 2.97 along b, with a root mean square of 4.32. On their own k-mesh, these sums have 0.30 states per eV and atom at the Fermi level.", "The resistivity times λ is 14.7 × 10⁻¹⁶ Ω m² along a, 19.5 along c and 41.1 along b, with a harmonic mean of 20.9."]}, "run_times": {"this_property": ["r²SCAN single point with band energies, 10 runs (12 atoms, 168 k-points): from 21 s (bands at 60 k-points) to 89 s (bands at 1,116 k-points) on 16 vCPUs (AMD EPYC), summing to 8.2 min.", "BoltzTraP2, band interpolation and Boltzmann transport, 5 runs (12 atoms): from 3 s (7 bands, 60 irreducible k-points) to 27 s (7 bands, 2,232 irreducible k-points) on 4 vCPUs (AMD EPYC), summing to 49 s.", "Together these used 2.2 vCPU-hours."]}}